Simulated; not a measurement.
{"formula": "K3Ce3TiS8", "space_group": "R-3m", "property": "band gap", "method": {"name": "HSE06, without phonons or spin–orbit coupling", "program": "dft", "known_error": "We have no test on such magnets, and in our tests on 44 magnetic insulators of 3d metals HSE06 missed the measured gap by 0.7 eV on average."}, "notes": ["The remaining notes are on the crystal's structure and ground state.", "r²SCAN leaves the 4f electron of trivalent Ce at the Fermi level, which can make an insulator a metal. A partly filled 4f shell has several states in r²SCAN, and a calculation can end in one that is up to 0.1 eV per atom above the lowest.", "r²SCAN+rVV10 can give a metal moments that are too large, or that the real one lacks, and can choose the wrong order."], "caution": "The crystal's structure or ground state is in some doubt; see the notes after the results.", "structure": {"cell": {"a": 8.107, "c": 22.105}, "sites": [["K", "9d", 0.5, 0, 0.5], ["Ce", "9e", 0.5, 0, 0], ["Ti", "3a", 0, 0, 0], ["S", "6c", 0, 0, 0.2621], ["S", "18h", 0.1482, 0.8518, 0.0635]], "relaxed_in": "r²SCAN+rVV10", "starting_structure": "a calculated one from the Alexandria database"}, "values": {"band_gap_eV": 2.11, "gap_type": "direct", "valence_top_at": "Γ", "conduction_bottom_at": "Γ", "least_direct_gap_eV": 2.11}, "ground_state": {"method": "r²SCAN+rVV10", "program": "dft", "energy_above_hull_meV_per_atom": 63, "band_gap_eV": 0.0, "magnetic_order": "ferromagnetic", "kind_of_order_is_decided_in_this_method": false}, "notes_on_the_results": {"notes": ["Both edges belong to the majority spin.", "HSE06 was started in more than one way, since it can stay in whichever state of an open shell it begins with.", "The run that is given began from a filling of the orbitals that a search in PBEsol+U had found, with a U on the d or f orbitals in its semilocal first stage alone.", "It ends 8.0 meV per atom below the state that HSE06 reaches from r²SCAN+rVV10's moments alone, on the same structure.", "The structure was relaxed as a metal's, since r²SCAN+rVV10 leaves it no gap.", "The remaining notes are on the crystal's structure and ground state.", "The magnetic order is undecided, since the runs disagree on how the lowest states rank."]}, "run_times": {"this_property": ["HSE06 single point with band energies (15 atoms, 50 k-points, bands at 5 k-points, spin-polarised): 19 min on 16 vCPUs (Intel Xeon).", "HSE06 single point with band energies (15 atoms, 50 k-points, bands at 5 k-points, spin-polarised): 6.6 min on 32 vCPUs (Intel Xeon).", "PBEsol+U single point (15 atoms, 9 k-points, spin-polarised): 3.3 min on 4 vCPUs (Intel Xeon).", "PBEsol+U single point (15 atoms, 9 k-points, spin-polarised): 17 s on 16 vCPUs (Intel Xeon).", "PBEsol+U search for the lowest filling of the orbitals (15 atoms, 9 k-points, spin-polarised, light settings): 2.5 min on 4 vCPUs (Intel Xeon).", "Together these used 9.1 vCPU-hours."]}}